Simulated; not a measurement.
{"title": "On InF₃(01-12), AlCl(CH₃)₂ hands one CH₃ to one In atom, and leaves with one of the surface's halogen atoms", "sort": "barrier of a ligand exchange", "process": "A model of a step in thermal atomic layer etching. Materials and reagents are varied systematically, so this pair needn't be a known or workable etch.", "equation": "F* + AlCl(CH₃)₂ → CH₃* + AlFCl(CH₃)", "notation": "A star marks what is bound to the surface. Each gas is the one written molecule, though some would condense or form dimers, as those of Al and Ga do strongly.", "surface": "InF₃(01-12). The reacting atom is one of the top In atoms, chosen for its low coordination. It starts with 6 F as neighbours, of which no F is terminal. Only paths that hand the ligand to that atom were searched.", "series": [{"series": "On fluorides and fluorinated surfaces, AlCl(CH₃)₂ hands one CH₃ to a metal atom, and leaves with one of the surface's halogen atoms", "what_changes": "the surface", "here": "InF₃(01-12)"}, {"series": "On InF₃(01-12), a reagent hands one CH₃ to one In atom, and leaves with one of the surface's halogen atoms", "what_changes": "the reagent", "here": "AlCl(CH₃)₂"}, {"series": "On InF₃(01-12), a compound of Al hands one CH₃ to one In atom, and leaves with one of the surface's halogen atoms", "what_changes": "the ligands that stay", "here": "AlCl(CH₃)₂"}, {"series": "On InF₃(01-12), AlCl(CH₃)₂ hands one CH₃ after another to one In atom", "what_changes": "the number that the atom has already", "here": 0}], "method": {"slab": "The slab was cut from the crystal, at r²SCAN+rVV10's lattice, as a stoichiometric and nonpolar one whose ending the learned potential PET-MAD chose. Both its sides were relaxed in r²SCAN+rVV10 before its lowest atoms were held. As it relaxed, the face rebuilt itself, so that its top octahedra share edges in pairs, and none has a terminal F. For this record DFT relaxed all but the 24 held atoms of the slab's 96 (In₂₄F₇₂), in a periodic cell of 11.46 by 11.74 Å at 61° (1.17 nm²) that is 27.5 Å high.", "dft": "Plane-wave PAW DFT, with a cutoff of 570 eV (around which the plane waves fade out), the Γ point alone, Gaussian smearing of 0.02 eV and a dipole correction. Each gas is one molecule in a box, at the same cutoff. Structures were converged on r²SCAN+rVV10's own forces, to 0.03 eV/Å unless a doubt says otherwise, by our optimiser, in which a learned potential only chooses the next point. Each energy is then a single point with a search for lower electronic states, magnetic ones included. The values in HSE06-D3(BJ), rev-vdW-DF2, RPBE and ωB97M-V are such single points on r²SCAN+rVV10's structures, and not those methods' own minima or saddles. RPBE has no dispersion term, so can put a state that dispersion binds, as it does a large adsorbed molecule, far too high.", "search": "Paths were searched with the potential PET-MAD (PET-MAD-S 1.6, learned from r²SCAN without spin), with D3(BJ) added. From 32 choices of reacting atoms it relaxed 224 poses with the bonds half made, tried to climb from 44 of them to saddles, and drove the bonds from 52 other starts, and found 39 paths, repeats included. The choices were of these sorts: Al goes to a bridging F of the same In atom; Al goes to a bridging F that isn't bonded to that In atom. 6 of the lowest paths were then tried in DFT. The record gives one that runs downhill from the gas if there is one, and otherwise the lowest, preferring those without side reactions. Each saddle has a negative curvature in DFT, and was followed down on both sides. A lower path, or another reaction altogether, may exist. Any barrier between the gas and the path's start wasn't searched for in DFT. Where a path's products lie above its saddle, it was ranked mostly by their energy in the potential. The potential also searched for deeper bound states, from about 30 starts in which the ligand had already passed.", "zero_point_terms": "They are harmonic, from the vibrations of 9 atoms at and around the reacting bonds, with all the others held. None is given for a value whose free molecule isn't wholly among those atoms.", "warnings": "The optimiser's points go through the program's interface for dynamics, which can warn of a trajectory's energy whenever the search jumps to an unrelated structure. A real change of electronic state at a given structure shows against its single point, and is then listed as a doubt."}, "known_errors": ["This sort missed our check against the temperatures at which chlorosilanes begin to exchange Cl for F on fluoride powders, which tests only an order. Over 14 cases, the path's highest point over the free reagent in r²SCAN+rVV10 put 16 of 22 like pairs (73%) in the measured order, where the mark was 75% and chance gives 50%. No other reagent or sort of surface was tested. Si(CH₃)₄, which doesn't react, lay above SiCl₄ on 5 of the 5 fluorides that have both values, where the mark was 5 of 6. No single step's measured barrier was found.", "A search with twice the effort and another seed led DFT to a highest saddle or a product over 0.1 eV lower in 8 of 28 repeated cases (by up to 1.19 eV), and to another sort of outcome in 3. On bare oxides alone, it found a lower one in 4 of 7. A finer k-mesh changed 14 cases' energies by 0.003 eV on average (0.4% of their mean size), and by at most 0.01.", "Molecules and crystals passed our check of the changes between like cases, against measured or tabulated enthalpies, which include the vibrations that these energies lack. r²SCAN+rVV10's mean errors, with their shares of the enthalpies' mean size, were 0.17 eV (5%) for 19 sublimations of halides, 0.10 eV (9%) for 13 gaseous dimers and adducts, 0.31 eV (33%) for 9 gas reactions that each exchange two to four F for Cl (half of it from InF₃ alone) and 0.33 eV (35%) for 4 reactions that form gaseous acetylacetonates. In the first two groups its values mostly lie above the enthalpies. On r²SCAN+rVV10's structures the four shares were 4, 8, 50 and 52% in HSE06-D3(BJ); 11, 10, 39 and 46% in rev-vdW-DF2; 43, 42, 41 and 53% in RPBE; 4, 5, 35 and 24% in ωB97M-V.", "Energies are electronic ones, extrapolated to no smearing, with no zero-point, thermal or entropy terms and no spin–orbit coupling. They hold for this slab and coverage, and the slab's size wasn't varied for this case."], "reacting_bonds": {"site_and_mechanism": "Al goes to a bridging F that isn't bonded to that In atom", "bonds_to_form": ["C99–In22", "Al97–F77"], "bonds_to_break": ["Al97–C99"], "bonds_free_to_break_or_stay": ["F77–In19", "F77–In24"]}, "outcome": "One saddle was found on the path. This path's largest rise is from the adsorbed complex to the products apart. Off this path, a larger rise is the leaving molecule's desorption (with any later settling of the surface), after the exchange, from the most strongly bound state that a separate search found.", "values": [{"quantity": "barrier", "definition": "The energy of the saddle less that of the adsorbed complex. The path itself starts 0.10 eV above the latter, and no barrier between those two was calculated.", "eV": {"r²SCAN+rVV10": 0.28, "HSE06-D3(BJ)": 0.43, "rev-vdW-DF2": 0.28, "RPBE": 0.68, "ωB97M-V": 0.37}, "agreement": "The slab's 4 methods with dispersion span 0.15 eV, or 54% of r²SCAN+rVV10's value.", "zero_point_term_to_add_eV": {"r²SCAN+rVV10": 0.01}}, {"quantity": "saddle's energy from the gas", "definition": "The energy of the saddle less that of the reactants apart. It's negative where the saddle lies below the gas's level.", "eV": {"r²SCAN+rVV10": -1.9, "HSE06-D3(BJ)": -1.74, "rev-vdW-DF2": -1.67, "RPBE": -0.52, "ωB97M-V": -1.76}, "agreement": "The slab's 4 methods with dispersion agree on the sign, and span 0.23 eV, or 12% of r²SCAN+rVV10's value. RPBE, without dispersion, has the same sign as r²SCAN+rVV10."}, {"quantity": "reverse barrier", "definition": "The energy of the saddle less that of the path's end.", "eV": {"r²SCAN+rVV10": 0.26, "HSE06-D3(BJ)": 0.27, "rev-vdW-DF2": 0.38, "RPBE": 0.37, "ωB97M-V": 0.31}, "agreement": "The slab's 4 methods with dispersion span 0.12 eV, or 46% of r²SCAN+rVV10's value.", "zero_point_term_to_add_eV": {"r²SCAN+rVV10": -0.01}}, {"quantity": "largest rise", "definition": "Each method's own largest rise from one state to a later one, between the reactants and the products, among the path's states that it calculated. In r²SCAN+rVV10 it's from the adsorbed complex to the products apart.", "eV": {"r²SCAN+rVV10": 1.86, "HSE06-D3(BJ)": 1.76, "rev-vdW-DF2": 1.47, "RPBE": 0.72, "ωB97M-V": 1.78}, "agreement": "The slab's 4 methods with dispersion span 0.39 eV, or 21% of r²SCAN+rVV10's value."}, {"quantity": "adsorption energy", "definition": "The energy of the adsorbed complex less that of the reactants apart. It's negative where the gas binds. That state is a chemically bound adduct, with Al97–F89 formed. Only places near the reacting sites were searched.", "eV": {"r²SCAN+rVV10": -2.19, "HSE06-D3(BJ)": -2.17, "rev-vdW-DF2": -1.95, "RPBE": -1.2, "ωB97M-V": -2.13}, "agreement": "The slab's 4 methods with dispersion agree on the sign, and span 0.24 eV, or 11% of r²SCAN+rVV10's value. RPBE, without dispersion, has the same sign as r²SCAN+rVV10."}, {"quantity": "reaction energy", "definition": "The energy of the products apart less that of the reactants apart. It's negative where the step releases energy. The surface after was relaxed from this path's end, and may not be in its lowest form.", "eV": {"r²SCAN+rVV10": -0.32, "HSE06-D3(BJ)": -0.41, "rev-vdW-DF2": -0.58, "RPBE": -0.48, "ωB97M-V": -0.35}, "agreement": "The slab's 4 methods with dispersion agree on the sign, and span 0.26 eV, or 81% of r²SCAN+rVV10's value. RPBE, without dispersion, has the same sign as r²SCAN+rVV10."}, {"quantity": "reaction energy before anything leaves", "definition": "The energy of the path's end less that of the reactants apart.", "eV": {"r²SCAN+rVV10": -2.17, "HSE06-D3(BJ)": -2.01, "rev-vdW-DF2": -2.05, "RPBE": -0.89, "ωB97M-V": -2.08}, "agreement": "The slab's 4 methods with dispersion agree on the sign, and span 0.16 eV, or 7% of r²SCAN+rVV10's value. RPBE, without dispersion, has the same sign as r²SCAN+rVV10."}, {"quantity": "desorption energy of what leaves", "definition": "The energy of the products apart less that of the path's end. It includes the surface's relaxation afterwards, and no barrier to it was searched for.", "eV": {"r²SCAN+rVV10": 1.84, "HSE06-D3(BJ)": 1.6, "rev-vdW-DF2": 1.47, "RPBE": 0.41, "ωB97M-V": 1.73}, "agreement": "The slab's 4 methods with dispersion agree on the sign, and span 0.37 eV, or 20% of r²SCAN+rVV10's value. RPBE, without dispersion, has the same sign as r²SCAN+rVV10."}, {"quantity": "energy of the deepest bound state that a separate search found", "definition": "From the reactants apart. The potential proposed it, and DFT relaxed it. The way into it wasn't calculated. In it the exchange is done, and the molecule that is to leave is still adsorbed. It has the bonds In19–Cl98 2.41, In22–C99 2.14, In23–F77 2.08, F68–Al97 1.99, F77–Al97 1.84, F87–Al97 1.92, F90–Al97 1.82, Al97–Cl98 2.55 and Al97–C103 1.95 Å.", "eV": {"r²SCAN+rVV10": -3.14, "HSE06-D3(BJ)": -2.98, "rev-vdW-DF2": -2.99, "RPBE": -1.71, "ωB97M-V": -3.04}, "agreement": "The slab's 4 methods with dispersion agree on the sign, and span 0.16 eV, or 5% of r²SCAN+rVV10's value. RPBE, without dispersion, has the same sign as r²SCAN+rVV10."}, {"quantity": "rise from that state", "definition": "The energy of the leaving gas and the surface after the step, less that state's. It is the leaving molecule's desorption (with any later settling of the surface), after the exchange, from the most strongly bound state that a separate search found. It matters only if the molecule reaches that state. The other values count from the path's own states.", "eV": {"r²SCAN+rVV10": 2.82, "HSE06-D3(BJ)": 2.57, "rev-vdW-DF2": 2.41, "RPBE": 1.24, "ωB97M-V": 2.7}, "agreement": "The slab's 4 methods with dispersion span 0.41 eV, or 15% of r²SCAN+rVV10's value."}], "notes": ["No rate is given, since the barrier or the vibrations that were calculated don't support one."], "states": {"about": "All of these are r²SCAN+rVV10's, unless a key names another method. An atom's number is its place in the cell, and a bonded neighbour is any atom within about 1.3 times the sum of the covalent radii, which at a saddle can be a mere contact. Energies count from the surface before the step, with any arriving gas far away. An imaginary wavenumber is from DFT's curvature along a direction that the optimiser's model gave, so its size is a lower limit. Stiff vibrations are the harmonic ones above 1300 cm⁻¹, of the atoms around the reacting bonds alone. A slab's gap and edges are those of the whole thin slab at its k-points, surface states and underside included, so they aren't the material's own. Where a molecule has no bound empty level, its LUMO is a state of its box. The dipole is the whole cell's, and is positive where its positive end is on top.", "in_order": [{"state": "the surface before the step", "is": "a minimum", "lengths_Å": {"F77–In19": 2.06, "F77–In24": 2.1}, "bonded_neighbours_Å": {"In19": "F77 2.06, F78 2.08, F80 2.09, F76 2.10, F87 2.11, F90 2.13", "In22": "F41 2.08, F42 2.08, F74 2.09, F86 2.09, F88 2.10, F91 2.13", "In24": "F70 2.06, F61 2.08, F86 2.10, F84 2.10, F77 2.10, F91 2.12", "F77": "In19 2.06, In24 2.10"}, "bader_charges_e": {"In19": 2.23, "In22": 2.23, "In24": 2.23, "F77": -0.74}, "gap_eV": {"r²SCAN+rVV10": 4.74, "HSE06-D3(BJ)": 6.19}, "band_edges_from_the_vacuum_eV": {"r²SCAN+rVV10": {"highest_filled": -9.61, "lowest_empty": -4.86}, "HSE06-D3(BJ)": {"highest_filled": -10.72, "lowest_empty": -4.54}}, "dipole_e_Å": -0.01}, {"state": "the arriving gas", "is": "a molecule of AlC₂H₆Cl", "lengths_Å": {"Al97–C99": 1.94}, "stiff_vibrations_per_cm": [1442, 1443, 3023, 3087, 3108], "bonded_neighbours_Å": {"Al97": "C103 1.94, C99 1.94, Cl98 2.11", "C99": "H100 1.09, H102 1.09, H101 1.09, Al97 1.94"}, "bader_charges_e": {"Al97": 2.36, "C99": -0.77}, "homo_lumo_gap_eV": {"r²SCAN+rVV10": 5.82, "HSE06-D3(BJ)": 6.49}}, {"state": "the adsorbed complex", "is": "a minimum off the path, the lowest that was found with the gas whole, which may lie at another site", "energy_eV": -2.19, "lengths_Å": {"Al97–C99": 1.95, "Al97–F89": 1.77, "Cl98–In17": 2.47}, "stiff_vibrations_per_cm": [1450, 1454, 3012, 3080, 3087], "bonded_neighbours_Å": {"In17": "F68 2.04, F71 2.06, F69 2.07, F73 2.12, F70 2.13, Cl98 2.47", "F89": "Al97 1.77, In21 2.10", "Al97": "F89 1.77, C103 1.94, C99 1.95, Cl98 2.33", "Cl98": "Al97 2.33, In17 2.47", "C99": "H100 1.09, H101 1.09, H102 1.09, Al97 1.95"}, "bader_charges_e": {"In17": 2.16, "F89": -0.86, "Al97": 2.44, "Cl98": -0.71, "C99": -0.73, "sum over the atoms from the gas": 0.21}, "gap_eV": {"r²SCAN+rVV10": 1.82, "HSE06-D3(BJ)": 2.75}, "dipole_e_Å": -0.09, "other_bonds_since_the_reactants": "In17–Cl98 and F89–Al97 formed, and In17–F89 parted"}, {"state": "the path's start", "is": "a minimum", "energy_eV": -2.08, "lengths_Å": {"C99–In22": 2.38, "Al97–F77": 3.03, "Al97–C99": 2.05, "F77–In19": 2.16, "F77–In24": 2.08}, "other_bonds_since_the_reactants": "In19–Cl98 and F91–Al97 formed, and In22–F91 parted"}, {"state": "the saddle", "is": "a saddle", "energy_eV": -1.9, "lengths_Å": {"C99–In22": 2.21, "Al97–F77": 2.29, "Al97–C99": 2.24, "F77–In19": 2.3, "F77–In24": 2.15}, "angles_deg": {"Al97–C99–In22": 136, "C99–Al97–F77": 78, "In19–F77–Al97": 110, "In24–F77–Al97": 98}, "imaginary_wavenumber_per_cm": 119, "stiff_vibrations_per_cm": [1411, 1434, 3004, 3168, 3213], "bonded_neighbours_Å": {"In19": "F78 2.10, F80 2.12, F87 2.12, F76 2.12, F90 2.19, F77 2.30, Cl98 2.61", "In22": "F42 2.07, F41 2.10, F88 2.15, F86 2.16, F74 2.17, C99 2.21", "In24": "F70 2.03, F86 2.03, F61 2.03, F84 2.06, F77 2.15, F91 2.18", "F77": "In24 2.15, In19 2.30, Al97 2.29", "Al97": "F91 1.75, F77 2.29, C103 1.94, C99 2.24, Cl98 2.23", "C99": "H101 1.08, H100 1.09, H102 1.09, In22 2.21, Al97 2.24"}, "bader_charges_e": {"In19": 2.18, "In22": 2.03, "In24": 2.23, "F77": -0.81, "Al97": 2.47, "C99": -0.62}, "gap_eV": {"r²SCAN+rVV10": 2.64, "HSE06-D3(BJ)": 3.54}, "dipole_e_Å": 0.15, "other_bonds_since_the_reactants": "In19–Cl98 and F91–Al97 formed, and In22–F91 parted"}, {"state": "the path's end", "is": "a minimum", "energy_eV": -2.17, "lengths_Å": {"C99–In22": 2.13, "Al97–F77": 1.78, "Al97–C99": 3.42, "F77–In19": 2.42, "F77–In24": 2.46}, "stiff_vibrations_per_cm": [1449, 1460, 3051, 3140, 3163], "bonded_neighbours_Å": {"In19": "F78 2.09, F80 2.09, F87 2.11, F76 2.13, F90 2.14, F77 2.42, Cl98 2.70", "In22": "F42 2.08, F41 2.15, F88 2.16, F74 2.22, F86 2.22, C99 2.13", "In24": "F86 2.00, F70 2.02, F61 2.03, F84 2.04, F91 2.20, F77 2.46", "F77": "Al97 1.78, In19 2.42, In24 2.46", "Al97": "F91 1.74, F77 1.78, C103 1.92, Cl98 2.21", "C99": "H102 1.09, H100 1.09, H101 1.09, In22 2.13"}, "bader_charges_e": {"In19": 2.17, "In22": 1.92, "In24": 2.22, "F77": -0.86, "Al97": 2.49, "C99": -0.35}, "gap_eV": {"r²SCAN+rVV10": 2.55, "HSE06-D3(BJ)": 3.44}, "dipole_e_Å": 0.24, "other_bonds_since_the_reactants": "In19–Cl98 and F91–Al97 formed, and In22–F91 parted"}, {"state": "the surface after the step", "is": "a minimum", "lengths_Å": {"C99–In22": 2.14}, "stiff_vibrations_per_cm": [1442, 1455, 3038, 3123, 3159], "bonded_neighbours_Å": {"In19": "F78 2.07, F87 2.09, F80 2.10, F76 2.10, F90 2.12, F91 2.15", "In22": "F42 2.11, F41 2.13, F88 2.19, F86 2.20, F74 2.23, C99 2.14", "In24": "F86 2.00, F70 2.01, F61 2.02, F84 2.08, F91 2.09", "C99": "H102 1.09, H101 1.09, H100 1.09, In22 2.14"}, "bader_charges_e": {"In19": 2.23, "In22": 1.92, "In24": 2.2, "C99": -0.35}, "gap_eV": {"r²SCAN+rVV10": 2.53, "HSE06-D3(BJ)": 3.41}, "band_edges_from_the_vacuum_eV": {"r²SCAN+rVV10": {"highest_filled": -7.24, "lowest_empty": -4.71}, "HSE06-D3(BJ)": {"highest_filled": -7.81, "lowest_empty": -4.4}}, "dipole_e_Å": 0.07, "other_bonds_since_the_reactants": "In19–F91 formed, and In22–F91 parted"}, {"state": "the leaving gas", "is": "a molecule of AlCH₃ClF", "lengths_Å": {"Al97–F77": 1.64}, "bonded_neighbours_Å": {"F77": "Al97 1.64", "Al97": "F77 1.64, C103 1.92, Cl98 2.09"}, "bader_charges_e": {"F77": -0.89, "Al97": 2.44}, "homo_lumo_gap_eV": {"r²SCAN+rVV10": 6.89, "HSE06-D3(BJ)": 7.41}}]}, "structures": {"about": "Positions in Å of the reacting groups and the atoms that hold them, with the vacuum along +z. The minima and saddles are r²SCAN+rVV10's. The slab is periodic in its plane, so two bonded atoms may be printed a cell apart.", "the path's start": "In19 7.18 5.06 15.13; In22 7.53 10.24 15.00; In24 10.35 7.61 14.85; F41 5.86 11.32 15.60; F42 7.27 10.92 13.08; F61 10.27 6.95 12.91; F70 11.41 5.95 15.33; F74 8.91 11.75 15.61; F76 9.11 4.21 15.00; F77 8.43 6.83 15.10; F78 7.07 5.79 13.14; F80 6.56 3.37 13.97; F84 12.16 8.63 14.84; F86 9.35 9.35 14.42; F87 5.64 6.44 15.61; F88 6.04 8.83 14.45; F90 5.78 3.81 16.26; F91 10.15 7.74 16.99; Al97 8.73 7.57 18.02; Cl98 7.88 5.55 17.69; C99 7.68 9.04 17.05; H100 8.53 9.73 17.12; H101 6.75 9.36 17.50; H102 7.61 8.32 16.22; C103 9.15 7.80 19.89; H104 9.63 8.76 20.08; H105 8.25 7.75 20.52; H106 9.83 7.02 20.24", "the saddle": "In19 7.17 4.98 15.14; In22 7.50 10.19 15.04; In24 10.41 7.62 14.80; F41 5.78 11.29 15.52; F42 7.30 10.89 13.10; F61 10.16 6.88 12.92; F70 11.44 5.94 15.28; F74 8.91 11.74 15.59; F76 9.14 4.24 14.87; F77 8.53 6.82 15.45; F78 7.17 5.79 13.20; F80 6.56 3.33 13.96; F84 12.22 8.60 14.78; F86 9.36 9.31 14.38; F87 5.71 6.44 15.63; F88 6.04 8.77 14.35; F90 5.70 3.78 16.23; F91 10.28 7.70 16.97; Al97 8.75 7.27 17.69; Cl98 7.91 5.21 17.63; C99 7.63 9.07 16.94; H100 8.69 9.28 17.10; H101 7.00 9.45 17.74; H102 7.28 8.15 16.47; C103 8.89 7.62 19.59; H104 9.29 8.62 19.78; H105 7.92 7.55 20.09; H106 9.55 6.90 20.07", "the path's end": "In19 7.16 4.85 15.02; In22 7.44 10.23 15.17; In24 10.50 7.68 14.85; F41 5.58 11.28 15.35; F42 7.32 10.78 13.17; F61 10.07 6.97 13.00; F70 11.41 5.91 15.22; F74 8.85 11.91 15.54; F76 9.14 4.34 14.43; F77 8.34 6.85 15.69; F78 7.12 5.81 13.17; F80 6.50 3.27 13.83; F84 12.33 8.58 14.82; F86 9.38 9.31 14.58; F87 5.68 6.24 15.62; F88 6.12 8.64 14.52; F90 5.82 3.66 16.19; F91 10.28 7.49 17.03; Al97 8.78 6.68 17.40; Cl98 8.58 4.48 17.28; C99 7.54 9.88 17.27; H100 8.55 9.63 17.58; H101 7.26 10.83 17.73; H102 6.84 9.11 17.59; C103 7.97 7.17 19.08; H104 8.21 8.17 19.43; H105 6.88 7.08 19.03; H106 8.31 6.44 19.82", "the deeper bound state": "In19 1.81 -5.07 15.01; In22 1.88 -0.23 15.20; In23 -1.39 -2.32 14.97; In24 4.82 -2.63 14.58; F41 0.00 0.82 15.48; F42 1.57 0.42 13.20; F61 4.45 -3.51 12.81; F68 -2.65 -4.24 15.84; F70 5.98 -4.03 15.49; F74 2.98 1.65 15.40; F76 3.69 -5.98 14.76; F77 -0.79 -2.88 16.89; F78 1.64 -4.43 13.06; F80 0.84 -6.83 14.41; F84 6.55 -1.56 14.38; F86 3.80 -0.91 14.33; F87 -0.28 -4.44 15.17; F88 0.54 -1.82 14.50; F90 -1.17 -6.45 16.45; F91 3.07 -3.39 15.35; Al97 -1.04 -4.70 16.91; Cl98 1.41 -5.20 17.38; C99 2.19 -0.90 17.20; H100 1.50 -0.34 17.84; H101 1.98 -1.97 17.29; H102 3.21 -0.68 17.50; C103 -1.74 -4.89 18.72; H104 -1.25 -5.69 19.26; H105 -1.63 -3.97 19.30; H106 -2.81 -5.13 18.70"}, "run_times": ["search for a molecule's low forms with the learned potential OrbMol-v2, 2 runs (7 to 10 atoms): 16 to 21 s each on 8 vCPUs (AMD EPYC).", "search for the step's paths with the learned potential PET-MAD and D3(BJ) (106 atoms): 10,911 s on 16 vCPUs (Intel Xeon).", "r²SCAN+rVV10 relaxation, with the learned potential PET-MAD choosing the steps, 13 runs (96 to 106 atoms): 27 to 245 s each on 16 vCPUs (AMD EPYC, Intel Xeon).", "r²SCAN+rVV10 single point, with a search for lower electronic states, 16 runs (96 to 106 atoms): 42 to 207 s each on 16 vCPUs (AMD EPYC, Intel Xeon).", "r²SCAN+rVV10 relaxation of a molecule in the DFT code, with the learned potential PET-MAD choosing the steps, 3 runs (7 to 10 atoms): 19 to 35 s each on 8 vCPUs (AMD EPYC).", "r²SCAN+rVV10 single point of a molecule in the DFT code, with a search for lower electronic states, 5 runs (7 to 10 atoms): 24 to 54 s each on 8 vCPUs (AMD EPYC).", "r²SCAN+rVV10 search for saddles and their ends in the DFT code, with the learned potential PET-MAD choosing the steps (106 atoms): 1,392 s on 16 vCPUs (AMD EPYC).", "rev-vdW-DF2 single point of a molecule in the DFT code, with a search for lower electronic states, 4 runs (7 to 10 atoms): 18 to 37 s each on 8 vCPUs (AMD EPYC, Intel Xeon).", "RPBE single point of a molecule in the DFT code, with a search for lower electronic states, 4 runs (7 to 10 atoms): 11 to 24 s each on 8 vCPUs (AMD EPYC, Intel Xeon).", "HSE06-D3(BJ) single point of a molecule in the DFT code, with a search for lower electronic states, 4 runs (7 to 10 atoms): 28 to 42 s each on 8 vCPUs (AMD EPYC).", "ωB97M-V single point of a molecule in the DFT code, with a search for lower electronic states, 2 runs (7 to 10 atoms): 50 to 97 s each on 8 vCPUs (AMD EPYC, Intel Xeon).", "rev-vdW-DF2 single point, with a search for lower electronic states, 4 runs (96 to 106 atoms): 25 to 62 s each on 16 vCPUs (AMD EPYC).", "RPBE single point, with a search for lower electronic states, 4 runs (96 to 106 atoms): 19 to 32 s each on 16 vCPUs (AMD EPYC).", "HSE06-D3(BJ) single point, with a search for lower electronic states, 3 runs (96 to 99 atoms): 14 to 16 s each on one H200.", "ωB97M-V single point, with a search for lower electronic states, 3 runs (96 to 99 atoms): 20 to 29 s each on one H200.", "rev-vdW-DF2 single points on 4 structures in the DFT code, with a search for lower electronic states (106 atoms): 153 s on 16 vCPUs (AMD EPYC).", "RPBE single points on 4 structures in the DFT code, with a search for lower electronic states (106 atoms): 103 s on 16 vCPUs (AMD EPYC).", "HSE06-D3(BJ) single points on 4 structures in the DFT code, with a search for lower electronic states (106 atoms): 50 s on one H200.", "ωB97M-V single points on 4 structures in the DFT code, with a search for lower electronic states (106 atoms): 96 s on one H200.", "r²SCAN+rVV10 force constants by finite differences in the DFT code, 5 runs (96 to 106 atoms): 135 to 607 s each on 16 vCPUs (AMD EPYC, Intel Xeon).", "r²SCAN+rVV10 force constants by finite differences in the DFT code, 2 runs (7 to 10 atoms): 53 to 198 s each on 8 vCPUs (AMD EPYC).", "search for bound states with the learned potential PET-MAD and D3(BJ) (106 atoms): 307 s on 16 vCPUs (AMD EPYC).", "HSE06-D3(BJ) single point, with a search for lower electronic states (106 atoms): 20 s on one H100.", "ωB97M-V single point, with a search for lower electronic states (106 atoms): 34 s on one H100.", "search for low forms with the learned potential PET-MAD and D3(BJ) (99 atoms): 863 s on 16 vCPUs (AMD EPYC).", "r²SCAN+rVV10 relaxation of a molecule in the DFT code, with the learned potential OrbMol-v2 choosing the steps, 2 runs (7 to 10 atoms): 19 to 20 s each on 16 vCPUs (AMD EPYC).", "a run of the DFT code that needed more memory, 2 runs (7 to 10 atoms): 33 to 47 s each on 8 vCPUs (AMD EPYC).", "ωB97M-V single point of a molecule in the DFT code, with a search for lower electronic states, 2 runs (7 to 10 atoms): 16 to 17 s each on one H200."]}